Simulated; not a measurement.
{"formula": "USnSe4", "space_group": "C2/m", "property": "one free layer's structure and bands, and the energy to peel it off the crystal", "method": {"name": "r²SCAN+rVV10", "program": "dft", "known_error": "Layers with moments or a Hubbard U are all but untested against measurement, and in our tests of r²SCAN+rVV10 on others its exfoliation energies lay within the wide scatter of measurements for three crystals and 35% under the one measurement for a fourth, and of gapless layers only graphene has been compared, whose work function it put 0.3 eV too low."}, "notes": ["The layer's values leave out spin–orbit coupling.", "The free layer keeps the order of spins that it has within the crystal, though the crystal as a whole is antiferromagnetic, and no other was tried.", "r²SCAN can give a metal moments that the real one lacks, so the layer's may be false, and so may the bands that it has with them.", "With f moments and little or no gap, the free layer can settle with other f orbitals filled than the crystal has, which isn't checked directly, and which probably made an exfoliation energy about 75% too large in one test.", "The shortest contact between the crystal's layers is Se–Se.", "The layer was relaxed with about 14 Å of vacuum between its images, keeping its symmetry, and wasn't tested for distortions or unstable vibrations. Its cell is converged to about 0.3% by its stress, with any steps made between relaxations in fixed cells.", "The space group and the ground state are the bulk crystal's, as are the sizes of the errors in the later notes, though their warnings about the method hold for the layer too.", "The remaining notes are on the crystal's structure and ground state.", "A partly filled 5f shell has several states in r²SCAN, and a calculation can end in one that is up to 0.1 eV per atom above the lowest, with another gap and another ranking of the magnetic orders.", "The ground state's moments on uranium are the spins alone, without the orbital moments that spin–orbit coupling brings. The real moments on uranium, and their order, may be quite different, or they may vanish.", "r²SCAN puts the filled 5f levels of uranium too high and the empty ones too low, which can close a gap."], "caution": "The crystal's structure or ground state is in some doubt; see the notes after the results.", "values": {"exfoliation_energy_meV_per_Å2": 16.8, "exfoliation_energy_meV_per_atom": 77, "layer_band_gap_eV": 0.0, "layer_states_at_fermi_level_per_eV_per_atom": 0.27, "layer_work_function_eV": 5.48, "layer_magnetic_order": "ferromagnetic", "layer_net_moment_μB_per_formula_unit": 1.66, "layer_thickness_between_outermost_nuclei_Å": 3.19, "layer_strain_when_freed_percent": {"least": -0.2, "greatest": 0.1}, "layer_spacing_in_the_crystal_Å": 6.24, "shortest_contact_between_layers_Å": 3.82}, "structure": {"free_layer": {"layer_group_in_its_standard_setting": "p2/m11", "cell": {"a": 3.992, "b": 6.866, "gamma": 90.0}, "columns": ["element", "x", "y", "height_Å", "moment_within_its_sphere_μB"], "atoms": [["U", 0.0, 0.0, 0.0, 1.77], ["Sn", 0.5, 0.5, 0.0, 0.01], ["Se", 0.5, 0.8338, -1.594, -0.09], ["Se", 0.0, 0.3397, -1.572, -0.05], ["Se", 0.0, 0.6603, 1.572, -0.05], ["Se", 0.5, 0.1662, 1.594, -0.09]], "relaxed_in": "r²SCAN+rVV10"}, "bulk_crystal": {"cell": {"a": 14.3, "b": 3.989, "c": 6.88, "beta": 119.24}, "sites": [["U", "2a", 0, 0, 0], ["Sn", "2d", 0, 0.5, 0.5], ["Se", "4i", 0.1269, 0, 0.7903], ["Se", "4i", 0.3728, 0, 0.7056]], "relaxed_in": "r²SCAN+rVV10", "starting_structure": "a calculated one from the Alexandria database"}}, "ground_state": {"method": "r²SCAN+rVV10", "program": "dft", "energy_above_hull_meV_per_atom": 90, "magnetic_order": "antiferromagnetic", "kind_of_order_is_decided_in_this_method": false}, "notes_on_the_results": {"notes": ["The remaining notes are on the crystal's structure and ground state.", "The magnetic order is undecided, since the lowest states are too close to rank with confidence. Only some starts reach its moments, and DFT often gives such a metal moments that the real one lacks, so this one's may not be real."]}, "run_times": {"this_property": ["r²SCAN+rVV10 single point, 10 runs (spin-polarised): from 17 s (6 atoms, 112 k-points, cell with vacuum) to 6.6 min (12 atoms, 672 k-points) on 16 vCPUs (Intel Xeon), summing to 36 min.", "r²SCAN+rVV10 relaxation in a fixed cell, 4 runs (6 atoms, 112 k-points, spin-polarised, cell with vacuum): from 16 s (2 steps) to 52 s (4 steps) on 16 vCPUs (Intel Xeon), summing to 2.5 min.", "r²SCAN+rVV10 single point with band energies (6 atoms, 112 k-points, bands at 148 k-points, spin-polarised, cell with vacuum): 47 s on 16 vCPUs (Intel Xeon).", "Together these used 10 vCPU-hours."]}}